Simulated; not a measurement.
{"formula": "Rb2Hf(PO4)2", "space_group": "P-3", "property": "refractive index and optical absorption", "method": {"name": "r²SCAN by independent particles, moved to HSE06's gap, without excitons, local fields, phonons or spin–orbit coupling", "program": "dft", "known_error": "In our tests on 54 crystals with direct gaps over 1.2 eV, it missed the refractive index measured below the gap by 3% on average, while Abbe numbers were about a quarter too high, and absorption near the edge was often only half the measured."}, "notes": ["The onsets share the error of HSE06's gap. In our tests on 19 crystals other than halides to which it gave over 6 eV, HSE06 missed the measured gap, mostly an edge of absorption, by 0.65 eV on average, and was usually too narrow.", "The remaining notes are on the crystal's structure and ground state.", "The gap in r²SCAN is typically 20 to 30% too narrow, by our tests."], "values": {"refractive_index_at_long_wavelengths": 1.59, "electronic_permittivity": 2.52, "refractive_index_at_589_nm": 1.6, "birefringence_at_long_wavelengths": 0.004, "birefringence_at_589_nm": 0.005, "abbe_number": 60, "onset_of_direct_absorption_at_1_per_μm_eV": 6.98, "onset_above_band_gap_eV": 0.42, "onset_of_direct_absorption_at_10_per_μm_eV": 7.15, "direct_absorption_at_589_nm_per_μm": 0, "efficiency_of_an_ideal_solar_cell_0.5_μm_thick_by_direct_absorption_percent": 0.0}, "structure": {"cell": {"a": 5.274, "c": 9.238}, "sites": [["Rb", "2d", "1/3", "2/3", 0.3464], ["Hf", "1a", 0, 0, 0], ["P", "2d", "1/3", "2/3", 0.8128], ["O", "2d", "1/3", "2/3", 0.6491], ["O", "6g", 0.1098, 0.3594, 0.8705]], "relaxed_in": "r²SCAN", "starting_structure": "a guess, made by putting other elements into another crystal's structure, and relaxing or resizing it with learned potentials"}, "ground_state": {"method": "r²SCAN", "program": "dft", "energy_above_hull_meV_per_atom": 0, "magnetic_order": "none"}, "notes_on_the_results": {"notes": ["Every transition is moved up by 1.00 eV, which makes the least direct gap 6.59 eV, as in HSE06. The band gap in HSE06 is 6.56 eV, and without phonons nothing is absorbed between the two.", "The transition across r²SCAN's least direct gap, at Γ, is forbidden or nearly so: its Kane energy 2|p|²/m is under 0.01 eV. The first transition at that point whose mean Kane energy is 1 eV or more lies 0.55 eV higher.", "Direct absorption that is under 1 per μm, but can still matter in a thick piece, begins at the least direct gap of 6.59 eV.", "Some polarisation reaches 1 per μm at 6.90 eV, and at 7.06 eV all of them do, a spread of 0.16 eV. By axis, it is first reached at 6.90 eV across c and 7.06 eV along c.", "Up to 14 eV, the mean ε₂, smoothed by 0.1 eV, has peaks of 2.8 at 7.7 eV, 1.8 at 9.3 eV, 2.0 at 10.4 eV and 2.4 at 11.3 eV."]}, "run_times": {"this_property": ["HSE06 single point (13 atoms, 32 k-points): 20 s on 16 vCPUs (Intel Xeon).", "r²SCAN single point with independent-particle optics (13 atoms, 75 k-points, 105 bands, k·p interpolation between the k-points): 33 s on 4 vCPUs (Intel Xeon).", "r²SCAN single point with independent-particle optics (13 atoms, 75 k-points, 1 k-point for the optics, 36 empty bands): 19 s on 4 vCPUs (Intel Xeon).", "Together these used 8.8 vCPU-minutes."]}}